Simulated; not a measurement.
{"formula": "Bi3O5", "space_group": "P-1", "property": "Seebeck coefficient against doping and temperature", "of": {"carriers": "holes"}, "method": {"name": "Boltzmann equation at a constant relaxation time, on r²SCAN's bands with spin–orbit coupling", "program": "The DFT code and BoltzTraP2 26.3.1", "known_error": "In our only tests with gaps over 1 eV in r²SCAN, on three oxides and TiCoSb, whose gaps reach 2.2 eV, it fell short of all 14 measured coefficients, typically by a third."}, "notes": ["BoltzTraP2 interpolated the bands from 607 k-points that symmetry leaves distinct, and misses further points near the edges by about 1 meV.", "Each mass is that of one parabolic band with as many holes and the same conductivity or Seebeck coefficient.", "The values without an axis are for grains of all orientations side by side. In so low a symmetry the axes are the conductivity's principal ones, which are found anew at each doping and temperature.", "While one sign of carrier conducts, the coefficient depends on how the relaxation time changes with energy, and not on its length. The second set of values has scattering in proportion to the density of states, which in doped crystals missed measurements by more, nearly always falling short, and sometimes had the wrong sign.", "The highest power factor is sought among the dopings of 10¹⁷ to 10²¹ per cm³ that give the coefficient the carriers' own sign, and leave the Fermi level within 0.5 eV of the gap.", "Doping only moves the Fermi level in the static crystal's bands, which is crude at 10²¹ per cm³. Phonon drag and polarons are left out, and whether the crystal can be so doped or so heated isn't calculated.", "The remaining notes are on the crystal's structure and ground state.", "The gap in r²SCAN is typically 20 to 30% too narrow, by our tests."], "caution": "Some of these results are doubtful; see the notes after them.", "structure": {"cell": {"a": 5.748, "b": 6.689, "c": 8.087, "alpha": 69.87, "beta": 89.49, "gamma": 67.78}, "sites": [["Bi", "1a", 0, 0, 0], ["Bi", "1b", 0, 0, 0.5], ["Bi", "2i", 0.2915, 0.4031, 0.1604], ["Bi", "2i", 0.3288, 0.3581, 0.6457], ["O", "2i", 0.0712, 0.3017, 0.9735], ["O", "2i", 0.096, 0.3402, 0.3839], ["O", "2i", 0.1451, -0.0024, 0.768], ["O", "2i", 0.3573, 0.7228, 0.1444], ["O", "2i", 0.3922, 0.6845, 0.5502]], "relaxed_in": "r²SCAN", "starting_structure": "a calculated one from the Alexandria database"}, "values": {"net_doping_per_cm3": [1e+18, 1e+19, 1e+20, 1e+21], "seebeck_coefficient_microvolt_per_K": {"300 K": [672, 474, 278, 97], "600 K": [734, 536, 338, 140], "900 K": [729, 558, 359, 157]}, "seebeck_coefficient_with_scattering_by_density_of_states_microvolt_per_K": {"300 K": [621, 424, 230, 64], "600 K": [704, 505, 308, 123], "900 K": [704, 545, 348, 154]}, "seebeck_coefficient_by_axis_microvolt_per_K": {"best conducting": {"300 K": [671, 474, 290, 110], "600 K": [749, 550, 352, 150], "900 K": [730, 567, 368, 164]}, "second": {"300 K": [674, 474, 264, 75], "600 K": [711, 513, 315, 120], "900 K": [728, 541, 342, 143]}, "third": {"300 K": [674, 476, 280, 105], "600 K": [738, 540, 342, 142], "900 K": [730, 560, 361, 156]}}, "conductivity_over_relaxation_time_1e18_per_ohm_m_s": {"300 K": [0.012, 0.12, 1.2, 10], "600 K": [0.0092, 0.092, 0.91, 8.0], "900 K": [0.0075, 0.073, 0.73, 6.4]}, "conductivity_over_relaxation_time_by_axis_1e18_per_ohm_m_s": {"best conducting": {"300 K": [0.017, 0.16, 1.7, 17], "600 K": [0.015, 0.15, 1.5, 14], "900 K": [0.013, 0.12, 1.2, 11]}, "second": {"300 K": [0.015, 0.15, 1.4, 10], "600 K": [0.0099, 0.099, 0.96, 7.5], "900 K": [0.0073, 0.072, 0.7, 5.8]}, "third": {"300 K": [0.0037, 0.037, 0.36, 3.2], "600 K": [0.003, 0.03, 0.3, 2.6], "900 K": [0.0025, 0.024, 0.24, 2.1]}}, "undoped_seebeck_coefficient_microvolt_per_K": {"900 K": -358}, "undoped_seebeck_coefficient_with_scattering_by_density_of_states_microvolt_per_K": {"900 K": -508}, "undoped_seebeck_coefficient_by_axis_microvolt_per_K": {"best conducting": {"900 K": -519}, "second": {"900 K": 65}, "third": {"900 K": 71}}, "undoped_conductivity_over_relaxation_time_1e18_per_ohm_m_s": {"900 K": 0.0019}, "undoped_conductivity_over_relaxation_time_by_axis_1e18_per_ohm_m_s": {"best conducting": {"900 K": 0.0041}, "second": {"900 K": 0.0011}, "third": {"900 K": 0.00046}}, "undoped_carriers_of_each_sign_per_cm3": {"900 K": 8.1e+16}, "fermi_level_below_the_valence_band_top_eV": {"300 K": [-0.14, -0.08, -0.02, 0.07], "600 K": [-0.34, -0.22, -0.1, 0.05], "900 K": [-0.55, -0.37, -0.19, 0.01]}, "conductivity_mass_in_electron_masses": {"300 K": [2.4, 2.4, 2.4, 2.8], "600 K": [3.1, 3.1, 3.1, 3.5], "900 K": [3.8, 3.8, 3.9, 4.4]}, "seebeck_mass_in_electron_masses": {"300 K": [4.0, 4.0, 4.0, 3.5], "600 K": [3.2, 3.2, 3.2, 2.8], "900 K": [2.6, 2.6, 2.5, 2.2]}, "highest_power_factor_over_relaxation_time_1e10_W_per_m_K2_s": {"300 K": 12, "600 K": 17, "900 K": 17}, "doping_at_that_power_factor_per_cm3": {"300 K": 4e+20, "600 K": 6e+20, "900 K": 7e+20}, "seebeck_coefficient_at_that_power_factor_microvolt_per_K": {"300 K": 166, "600 K": 186, "900 K": 195}, "gap_of_these_bands_eV": 1.46}, "ground_state": {"method": "r²SCAN", "program": "dft", "energy_above_hull_meV_per_atom": 64, "magnetic_order": "none"}, "notes_on_the_results": {"notes": ["The undoped crystal's own electrons and holes change the coefficient by 10 μV/K or more up to 10¹⁸ per cm³ at 900 K, and the second set's often at heavier doping and lower temperature too. Those values hang on the gap, and on giving electrons and holes the same relaxation time. r²SCAN usually makes a gap too narrow. HSE06 gives these bands a gap of 2.10 eV.", "The bands have a gap of 1.46 eV, against a gap of 1.52 eV without spin–orbit coupling.", "Within 0.3 eV of their top, the valence bands have maxima at the zone-boundary point k = (0.5, 0, 0) (one valley). Here k is in the reciprocal axes of the conventional cell. Valleys with a barrier of under 15 meV between them count as one.", "The undoped values hang on the gap, and the coefficient above all on the assumption that electrons and holes have the same relaxation time. At 900 K they hold only for a perfect crystal, since a real one's defects can outnumber so few carriers. At 300 and 600 K the gap is too wide for the sums to give them."]}, "run_times": {"this_property": ["r²SCAN+SOC single point with band energies, 5 runs (16 atoms, 48 k-points): from 44 s (bands at 82 k-points) to 67 s (bands at 151 k-points) on 16 vCPUs (AMD EPYC), summing to 4.7 min.", "BoltzTraP2, band interpolation and Boltzmann transport (16 atoms, 8 bands, 607 irreducible k-points): 9 s on 4 vCPUs (AMD EPYC).", "BoltzTraP2, band interpolation and search for valleys (16 atoms, 8 bands, 607 irreducible k-points): 6 s on 4 vCPUs (AMD EPYC).", "Together these used 76 vCPU-minutes."]}}